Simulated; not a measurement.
{"formula": "HgCl2", "space_group": "Pnma", "property": "relaxed structure and ground state", "method": {"name": "r²SCAN+D3", "program": "dft", "in_general": "The crystal is relaxed with density functional theory in a plane-wave PAW code, using r²SCAN+D3, with spin. That is r²SCAN, a meta-GGA functional, with the D3(BJ) correction for dispersion forces. DFT starts from a learned potential's guess (PET-MAD or PET-OMat) where that lies near the starting structure, and from the starting structure too where the guess goes far. A few collinear magnetic orders are tried wherever a moment survives, and the relaxation keeps the starting symmetry unless such an order lowers it. All this is at 0 K, for perfectly ordered crystals, without zero-point energy, spin–orbit coupling or a Hubbard U. D3 adds an attraction between pairs of atoms, whose strength goes by their elements and their numbers of neighbours. It is used with Becke–Johnson damping and without its three-body term. D4 has one, but its pair terms differ too, since they depend on charges and have other fitted numbers. In the binding between layers, chains or molecules, that difference outweighed the triples in about half of 38 crystals that we compared. For some elements the pairs' strength can change abruptly with the number of neighbours, which put steps of up to 75 meV per atom in the energies of their measured crystals as we scaled the cells. Such steps turned up with Cr, Mn, Fe, Co, Ni, Ge, Mo, Tc, Ru, Pd, In, Sn, W, Re, Tl and Pb, though seldom with some of them."}, "values": {"volume_Å3_per_atom": 26.9, "density_g_per_cm3": 5.59, "formation_energy_eV_per_atom": -0.839, "band_gap_eV": 3.22, "least_direct_gap_eV": 3.22, "magnetic_order": "none"}, "structure": {"cell": {"a": 12.697, "b": 5.906, "c": 4.304}, "sites": [["Hg", "4c", 0.126, 0.25, 0.049], ["Cl", "4c", 0.2679, 0.25, 0.3826], ["Cl", "4c", 0.4857, 0.25, 0.7902]], "relaxed_in": "r²SCAN+D3", "starting_structure": "a measured one from the Crystallography Open Database", "before_relaxation": {"space_group": "Pnma", "cell": {"a": 12.735, "b": 5.963, "c": 4.325}, "sites": [["Hg", "4c", 0.126, 0.25, 0.05], ["Cl", "4c", 0.255, 0.25, 0.406], ["Cl", "4c", 0.496, 0.25, 0.806]]}}, "measured": ["Measured at an unlisted temperature: a = 12.735 Å, b = 5.963 Å and c = 4.325 Å (Wyckoff, Crystal Structures, volume 1, 1963; COD 9009212). The relaxed volume is 1.7% smaller. In the measured cell, the relaxed fractional coordinates put every atom within 0.20 Å of its measured place."], "notes_on_the_results": {"notes": ["Relaxed HgCl₂: space group Pnma, 12 atoms in the primitive cell, 26.90 Å³ per atom, 5.59 g/cm³", "Neighbours: Hg has 2 Cl at 2.30 Å (179° apart) [4 more Cl at 3.32 to 3.39 Å]. Cl1 has 1 Hg at 2.30 Å. Cl2 has 1 Hg at 2.30 Å.", "The strongest bonds, judged by their lengths, form separate HgCl₂ groups, and the shortest contact between those is Cl–Cl at 3.27 Å.", "DFT ends in this structure both from the starting structure and from a learned potential's guess.", "Formation energy: −0.839 eV per atom, from solid Hg (space group R-3m) and Cl₂ molecules.", "Magnetism: no moments survive from a start with parallel spins.", "Band gap (r²SCAN+D3): 3.22 eV, direct, at Γ."]}, "run_times": {"this_calculation": ["r²SCAN+D3 single point, 2 runs (12 atoms, spin-polarised): 35 s (36 k-points) and 42 s (24 k-points) on 4 vCPUs.", "r²SCAN+D3 relaxation, 3 runs (12 atoms, 24 k-points): from 51 s (8 steps) to 3.1 min (17 steps) on 4 vCPUs, summing to 5.0 min.", "r²SCAN+D3 relaxation (12 atoms, 120 k-points, 2 steps): 7 s on 16 vCPUs (AMD EPYC).", "r²SCAN+D3 single point with band energies (12 atoms, 32 k-points, bands at 72 k-points): 6 s on 16 vCPUs (AMD EPYC).", "r²SCAN+D3 single point with band energies (12 atoms, 32 k-points, bands at 4 k-points): 10 s on 4 vCPUs (Intel Xeon).", "s-dftd3, D3 dispersion energies at several volumes (12 atoms): 1 s on 4 vCPUs (Intel Xeon).", "Together these used 29 vCPU-minutes."]}}